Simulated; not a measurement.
{"formula": "Ca2PdZn2P3", "space_group": "P6_3/mmc", "property": "optical response and colour of a metal", "method": {"name": "r²SCAN", "program": "dft", "known_error": "In our tests on 21 metals, its reflectance near 633 nm missed the measured one by 4 percentage points in the median, but by 19 to 28 in copper, TiN and AuAl₂, and in an earlier test by 38 in VN."}, "notes": ["The spectrum is that of independent particles, without local fields or spin–orbit coupling. The free electrons' damping isn't calculated, but taken as 0.1 eV. The transitions between bands are smeared by 0.1 eV, and their lifetimes, which would smooth peaks and dips, are left out.", "A reflectance is a flat surface's at normal incidence, and the colour is that of its mirror reflection in daylight. They and ε are means over polarisations. The film is free-standing and has that mean ε, and the sunlight is AM1.5G. The sphere is far smaller than the wavelength, and a value for a range is a mean over photon energy.", "The lowest plasmon is taken as the first energy at which ε₁ rises through zero with an ε₂ under 2, or under 5 if that zero is sharp. The strongest peak of energy loss can lie far higher. Over 8 eV ε₁ often grazes zero, so the plasmon can be many eV wide, and another zero could have counted. Its energy hasn't been tested against measurement."], "structure": {"cell": {"a": 4.04, "c": 21.95}, "sites": [["Ca", "4e", 0, 0, 0.1551], ["Pd", "2c", "1/3", "2/3", 0.25], ["Zn", "4f", "1/3", "2/3", 0.5413], ["P", "2d", "1/3", "2/3", 0.75], ["P", "4f", "1/3", "2/3", 0.073]], "relaxed_in": "r²SCAN", "starting_structure": "a calculated one, made by putting other elements into a structure from the Materials Project or the Crystallography Open Database and relaxing it with the learned potential PET-OMat"}, "values": {"unscreened_plasma_energy_of_free_electrons_eV": 3.12, "least_unscreened_plasma_energy_over_polarisations_eV": 0.35, "polarisation_of_plasmon_and_onset": "across c", "lowest_plasmon_eV": 15.22, "interband_onset_eV": 0.51, "reflectance_percent": {"450 nm": 35, "550 nm": 30, "633 nm": 33, "650 nm": 32}, "permittivity_at_633_nm": {"ε1": 11, "ε2": 5.1}, "interband_ε2": {"0.5 eV": 0.82, "0.75 eV": 5.8, "1 eV": 5.7, "1.25 eV": 2.9, "1.5 eV": 1.6, "2 eV": 5.5, "3 eV": 13, "5 eV": 9.7}, "colour_CIELAB": {"L*": 62, "a*": 5, "b*": -5, "C*": 8}, "sunlight_absorbed_by_an_opaque_piece_percent": 65, "daylight_through_a_10_nm_film_percent": 55, "width_of_hyperbolic_range_eV": 0.41, "absorption_of_a_small_sphere_in_water_um2_per_um3": {"400 to 700 nm": 6.6, "700 to 1350 nm": 8.7}, "mean_interband_ε2_from_800_to_2500_nm": 3.8}, "ground_state": {"method": "r²SCAN", "program": "dft", "energy_above_hull_meV_per_atom": 12, "magnetic_order": "none"}, "notes_on_the_results": {"notes": ["The free electrons' plasma energy is 3.12 eV (3.8 across c and 0.4 along c). The plasmon is given for light polarised across c, where the crystal conducts best. That polarisation's ε₁ first rises through zero at 1.35 eV, but with an ε₂ of 3.6 that is too damped to count as a plasmon. With such a loss a zero counts only if its width is under a fifth of its energy, and this one's width is 0.40 eV. The lowest zero that is sharp, or has little loss, is the plasmon at 15.22 eV.", "Up to 8 eV, the mean ε₂ of the transitions between bands has local peaks of 6.6 at 0.9 eV, 5.4 at 2.1 eV, 13 at 3.1 eV and 17 at 4.0 eV. For light polarised across c, the ε₂ of the transitions between bands first reaches 1 at 0.51 eV. A clear window, in which it stays under 1 just above the plasmon, is looked for only where the plasmon lies under 5 eV.", "Between 0.5 and 5 eV, a small sphere of it in water absorbs with its most prominent peak at 1.26 eV, where its cross-section for each volume is 17 μm² per μm³ and ε is −1.6 + 4.6i for the polarisation that absorbs most. By 5 eV that cross-section has risen further, to 44. The sphere's plasmon needs ε₁ near −3.5 and a small ε₂.", "From 0.3 eV, the lowest energy that is looked at, to 0.71 eV the crystal is hyperbolic: ε₁ is negative for one polarisation and positive for another, and in both larger in size than ε₂. The loss matters least at 0.45 eV, where ε is −53 + 16i across c and 11 + 0.57i along c. Its upper end is set by the negative ε₁, and just beyond it ε is −11 + 11i across c."]}, "run_times": {"this_property": ["r²SCAN single point with independent-particle optics (16 atoms, 242 k-points, 198 bands, k·p interpolation between the k-points): 2.4 min on 4 vCPUs (AMD EPYC)."]}}